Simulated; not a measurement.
{"formula": "Mn2RhN", "space_group": "R3m", "property": "plasma frequency and Fermi velocity", "method": {"name": "r²SCAN", "program": "The DFT code and BoltzTraP2 26.3.1", "known_error": "In our tests on 28 metals, its plasma frequencies missed the measured ones by 13% in the median and were mostly too high, most of all in the magnets Fe and FeSn, at 1.7 and 2.6 times the measured."}, "notes": ["BoltzTraP2 interpolated the bands from 604 irreducible k-points. The sums over the Fermi surface are at 300 K, without spin–orbit coupling, averaged over magnetic domains. The plasma frequency is Drude's, unscreened. All electrons are taken to have one mean free path λ, which isn't calculated. Correlations that make electrons heavier are left out.", "These are the figures of the magnetic order that is given, and can change much with that order.", "The remaining notes are on the crystal's structure and ground state.", "r²SCAN can give a metal moments that are too large, or that the real one lacks, and can choose the wrong order.", "r²SCAN's large moments on Mn made several metals' volumes over 5% too large in our tests."], "caution": "The crystal's structure or ground state is in some doubt; see the notes after the results.", "values": {"plasma_frequency_eV": 3.77, "rms_fermi_velocity_1e5_m_per_s": 3.6, "resistivity_times_mean_free_path_1e-16_ohm_m2": 13.2, "lowest_plasma_frequency_eV": 3.72, "highest_plasma_frequency_eV": 3.8, "resistivity_times_mean_free_path_along_best_axis_1e-16_ohm_m2": 12.5, "resistivity_times_mean_free_path_along_worst_axis_1e-16_ohm_m2": 13.6}, "structure": {"cell": {"a": 2.853, "c": 19.599}, "sites": [["Mn", "3a", 0, 0, 0], ["Mn", "3a", 0, 0, 0.2112], ["Rh", "3a", 0, 0, 0.4385], ["N", "3a", 0, 0, 0.606]], "relaxed_in": "r²SCAN", "starting_structure": "a calculated one from the Alexandria database"}, "ground_state": {"method": "r²SCAN", "program": "dft", "energy_above_hull_meV_per_atom": 59, "magnetic_order": "antiferromagnetic"}, "notes_on_the_results": {"notes": ["The plasma frequency is 3.80 eV in the ab plane and 3.72 along c, with a root mean square of 3.77. On their own k-mesh, these sums have 0.48 states per eV and atom at the Fermi level.", "The resistivity times λ is 13.6 × 10⁻¹⁶ Ω m² in the ab plane and 12.5 along c, with a harmonic mean of 13.2.", "The remaining notes are on the crystal's structure and ground state.", "In its magnetic order, a distortion strains the crystal by up to 0.8% and shifts atoms by up to 0.04 Å, which is averaged out in the structure that is given."]}, "run_times": {"this_property": ["r²SCAN single point with band energies, 3 runs (8 atoms, 968 k-points, spin-polarised): from 30 s (bands at 320 k-points) to 58 s (bands at 604 k-points) on 16 vCPUs, summing to 2.1 min.", "BoltzTraP2, band interpolation and Boltzmann transport, 2 runs (8 atoms, 12 bands): 5 s (216 irreducible k-points) and 6 s (604 irreducible k-points) on 4 vCPUs (AMD EPYC).", "Together these used 34 vCPU-minutes."]}}